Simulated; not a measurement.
{"formula": "BaCrS2", "space_group": "P4/nmm", "property": "vacancy", "of": {"defect": "Cr vacancy", "charge": 0}, "method": {"name": "r²SCAN supercell, relaxed in a fixed cell", "program": "dft", "known_error": "In 25 pure metals the vacancy's energy was 0.3 eV from the measured one on average and up to 1.1 eV off; no alloy or metallic compound was checked, and of magnetic compounds only two oxides, whose O vacancies were 0.3 and 0.9 eV too high."}, "notes": ["It is in an antiferromagnetic supercell of 80 atoms that repeats every 10.3 Å.", "The remaining notes are on the crystal's structure and ground state.", "r²SCAN can give a metal moments that are too large, or that the real one lacks, and can choose the wrong order.", "r²SCAN puts the magnetic metals Cr, Fe and Co too low in energy beside many of their compounds, so this crystal's energy above the hull may be too high."], "caution": "Some of these results are doubtful; see the notes after them.", "structure": {"origin_choice": 2, "cell": {"a": 4.615, "c": 9.147}, "sites": [["Ba", "2c", 0.25, 0.25, 0.3114], ["Cr", "2c", 0.25, 0.25, 0.9158], ["S", "2a", 0.75, 0.25, 0], ["S", "2c", 0.25, 0.25, 0.6512]], "relaxed_in": "r²SCAN", "starting_structure": "a measured one from the Crystallography Open Database"}, "values": {"formation_energy_with_its_atom_put_in_its_element_eV": 0.3, "the_same_with_no_atom_moved_eV": 0.81, "element_as": "antiferromagnetic bcc Cr (space group Im-3m)", "change_of_net_moment_muB": 4.9}, "ground_state": {"method": "r²SCAN", "program": "dft", "energy_above_hull_meV_per_atom": 14, "magnetic_order": "antiferromagnetic", "kind_of_order_is_decided_in_this_method": false}, "notes_on_the_results": {"notes": ["Relaxing moves the nearest atoms: 5 S by 0.07 Å outwards on average.", "A learned potential (PET-OMat) gave DFT its first guess, and found no other low minimum by pushing the atoms around this vacancy.", "The crystal lies above a mixture that has elemental Cr, so Cr's chemical potential in it may be above the element's, which would raise the energy by as much.", "The remaining notes are on the crystal's structure and ground state.", "The crystal's relaxation began in space group Pmmn with 8 atoms in the primitive cell, and ended within 0.03 Å of the higher symmetry of space group P4/nmm.", "The magnetic order is undecided, since the lowest states are too close to rank with confidence.", "The Cr ions lie on a symmetry axis and, by a rough count from the net moment, may have their d level partly filled, and no run started from a Jahn–Teller distortion that alternates from ion to ion. So r²SCAN could have missed a gap that needs such a distortion, or an order of the orbitals or charges.", "The ground state's bands, in r²SCAN, touch or overlap only slightly, and that functional can close a real gap."]}, "run_times": {"this_property": ["The learned potential PET-OMat, relaxations of a supercell with a vacancy (79 atoms, 1 defect position): 36 s on 16 vCPUs (AMD EPYC).", "r²SCAN relaxation in a fixed cell, 2 runs (12 k-points, spin-polarised): 3.4 min (79 atoms, 5 steps) and 4.5 min (80 atoms, 4 steps) on 16 vCPUs (Intel Xeon).", "r²SCAN single point, 2 runs (spin-polarised): 1.7 min (16 atoms, 450 k-points) and 3.1 min (79 atoms, 12 k-points) on 16 vCPUs (Intel Xeon).", "r²SCAN single point (16 atoms, 60 k-points, spin-polarised): 51 s on 4 vCPUs (Intel Xeon).", "r²SCAN single point (79 atoms, 90 k-points, spin-polarised): 11 min on 32 vCPUs (Intel Xeon).", "Together these used 9.6 vCPU-hours.", "Its runs, timed or not, include those on the perfect crystal, but not any shared ones behind its element's energy."]}}